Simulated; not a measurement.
{"formula": "CaIrAl5", "space_group": "P4/mmm", "property": "orbital make-up of the electronic states", "method": {"name": "r²SCAN, with Löwdin's projections of the states", "program": "our DFT code", "known_error": "In our tests on 61 crystals, our DFT code and VASP agreed within 0.05 eV on a centre and 1 point on a share nine times in ten, but another choice of orbitals often changes a share by 10 to 60% of itself, and typically moves a centre by 0.1 eV, or by 0.3 for an early metal's d and 0.7 for a metal's p."}, "notes": ["Our DFT code projects the states on free atoms' orbitals, made orthogonal by Löwdin's method, and our own script averages over energy, so counts and shares are approximate.", "A shell's centre is the mean energy of the middle 80% of its filled states, over all its element's atoms, and its marks are the means around their 10% and 90% points. Its count includes its share of the bonds, so a formally empty shell has one too.", "Energies are from the Fermi level, and states are counted down to −12 eV, or −17 for Al 3p. A shell may have gaps between its marks, so its centre is a mean and needn't be a level. Weight in a distant band can pull a mark far out, and the centre too.", "Densities of states are of both spins, and are converged to about 5%, except beside narrow peaks and in dips. Those at the Fermi level are averaged over about 0.1 eV, so beside a steep edge they take in its tail.", "The rest of the states lies in shells that aren't named, such as most elements' outer s, or in no orbital, as between the atoms. Most metals' empty p shells aren't projected on, so their neighbours' counts and shares take in part of that weight.", "The empty d shell of Ca is projected on for the shares, and not for the counts.", "The d shell of Ca is wide enough to take in part of the neighbours' states, so its weight at the Fermi level can be too high.", "These states are calculated without spin–orbit coupling, which would split Ir 5d."], "structure": {"cell": {"a": 4.307, "c": 6.855}, "sites": [["Ca", "1a", 0, 0, 0], ["Ir", "1b", 0, 0, 0.5], ["Al", "1c", 0.5, 0.5, 0], ["Al", "4i", 0, 0.5, 0.3051]], "relaxed_in": "r²SCAN", "starting_structure": "a calculated one from the Alexandria database"}, "values": {"filled_shells": {"Ir 5d": {"electrons_per_atom": 8.2, "centre_eV": -3.6, "lower_mark_eV": -5.4, "upper_mark_eV": -1.7}, "Al 3p": {"electrons_per_atom": 2.2, "centre_eV": -3.25, "lower_mark_eV": -7.1, "upper_mark_eV": -0.7}}, "states_at_the_fermi_level_per_eV_per_atom": 0.28, "mean_states_per_eV_per_atom_in_ranges_from_the_fermi_level": {"−1.5 to 0 eV": 0.4, "−0.3 to 0 eV": 0.31, "0 to 0.3 eV": 0.26, "0 to 1.5 eV": 0.29}, "shares_at_the_fermi_level_percent": {"Al 3p": 57, "Ca 3d": 17, "Ir 5d": 13, "the rest": 13}, "states_at_the_fermi_level_per_eV_per_atom_of_its_element": {"Ca 3d": 0.33, "Ir 5d": 0.26, "Al 3p": 0.23}}, "ground_state": {"method": "r²SCAN", "program": "our DFT code", "energy_above_hull_meV_per_atom": 72, "magnetic_order": "none"}, "notes_on_the_results": {"notes": ["Within 1.5 eV of the Fermi level the density of states, per eV and atom and averaged over about 0.1 eV, is highest (0.51) at the lower end of that range. Within 1.5 eV of the Fermi level it is lowest (0.24) at +0.55 eV."]}, "run_times": {"this_property": ["Our DFT code, r²SCAN single point with density of states, 2 runs (7 atoms, 320 k-points, 2,250-point k-mesh for the density of states): 16 to 18 s each on 4 vCPUs (AMD EPYC).", "Of these, the runs added for the analysis of the shells (methods run: r²SCAN) used 64 vCPU-seconds.", "Of these, the runs added for the analysis of the Fermi level (methods run: r²SCAN) used 72 vCPU-seconds.", "A calculation may also rest on runs that weren't added for it."]}}